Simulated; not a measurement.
{"formula": "Co7Ir3", "space_group": "Amm2", "property": "Mössbauer parameters", "of": {"nucleus": "193Ir"}, "method": {"name": "r²SCAN", "program": "dft", "known_error": "These runs use the DFT code's usual PAW data, as the ground state did."}, "notes": ["The hyperfine field rests on the calculated magnetic order, leaves out its orbital and dipolar parts, which can be as large, and isn't given as a value. It has hardly been tested at this nucleus, and may be several times off.", "Spin–orbit coupling is left out, which can move the gradients at and beside Ir. In our tests it moved some heavy elements' by next to nothing, and Bi's in Bi₂Se₃ by over half.", "The gradients are those of the magnetic state, whose order, uneven filling of the orbitals or slight distortion can give a site a gradient or an asymmetry that the structure's symmetry forbids.", "Where the asymmetry is near 1, the signs and Vzz's axis say little.", "The remaining notes are on the crystal's structure and ground state.", "r²SCAN puts the magnetic metals Cr, Fe and Co too low in energy beside many of their compounds, so one that has been made can seem unstable, most of all where that element is among its competing phases.", "r²SCAN can give a metal moments that are too large, or that the real one lacks, and can choose the wrong order."], "caution": "Some of these results are doubtful; see the notes after them.", "values": {"sites": {"Ir1": {"isomer_shift_mm_per_s": 0.57, "quadrupole_splitting_mm_per_s": -0.53, "Vzz_1e21_V_per_m2": -3.41, "asymmetry": 0.25, "Vzz_axis": "along c", "contact_hyperfine_field_T": null}, "Ir2": {"isomer_shift_mm_per_s": 0.63, "quadrupole_splitting_mm_per_s": -0.44, "Vzz_1e21_V_per_m2": -2.5, "asymmetry": 0.96, "Vzz_axis": "along c", "contact_hyperfine_field_T": null}, "Ir3": {"isomer_shift_mm_per_s": 0.51, "quadrupole_splitting_mm_per_s": -0.33, "Vzz_1e21_V_per_m2": -1.97, "asymmetry": 0.71, "Vzz_axis": "along c", "contact_hyperfine_field_T": null}}, "mean_isomer_shift_mm_per_s": 0.57}, "structure": {"cell": {"a": 3.653, "b": 3.636, "c": 18.2}, "sites": [["Co", "2a", 0, 0, 0], ["Co", "2a", 0, 0, 0.1902], ["Co", "2a", 0, 0, 0.3936], ["Co", "2a", 0, 0, 0.597], ["Co", "2b", 0.5, 0, 0.0984], ["Co", "2b", 0.5, 0, 0.288], ["Co", "2b", 0.5, 0, 0.6901], ["Ir", "2a", 0, 0, 0.789], ["Ir", "2b", 0.5, 0, 0.4985], ["Ir", "2b", 0.5, 0, 0.8941]], "relaxed_in": "r²SCAN", "starting_structure": "a calculated one from the Alexandria database"}, "ground_state": {"method": "r²SCAN", "program": "dft", "energy_above_hull_meV_per_atom": 53, "magnetic_order": "ferromagnetic"}, "notes_on_the_results": {"notes": ["The parameters are for atoms at rest. Velocities are for the γ ray of 73 keV. The splitting has the sign of eQVzz, for the ground level's tabulated quadrupole moment Q of +751 mb (Stone, IAEA, INDC(NDS)-0833, 2021). A site's number counts its element's sites in the structure's order.", "At Ir1 the calculation gives a contact hyperfine field of −96.1 T, counted as positive along the crystal's net spin moment.", "At Ir2 the calculation gives a contact hyperfine field of −81.5 T, counted as positive along the crystal's net spin moment.", "At Ir3, a coarser mesh of k-points changes the quadrupole splitting by 0.02 mm/s.", "At Ir3 the calculation gives a contact hyperfine field of −67.8 T, counted as positive along the crystal's net spin moment.", "By Löwdin's projections in the DFT code, Ir1's d orbitals hold 8.09 electrons, and dxy + dx²−y² − (dxz + dyz)/2 − dz² is +0.03, with z along the axis of Vzz; Ir2's d orbitals hold 8.09 electrons, and dxy + dx²−y² − (dxz + dyz)/2 − dz² is +0.04, with z along the axis of Vzz; Ir3's d orbitals hold 8.04 electrons, and dxy + dx²−y² − (dxz + dyz)/2 − dz² is +0.10, with z along the axis of Vzz. These counts move charge from anions to cations, so they compare only between sites with like neighbours, and to about 0.03 electron. A positive imbalance makes Vzz more positive, but uneven p orbitals, which aren't counted, often outweigh it.", "The isomer shift is against Ir metal, from the density at the nucleus by a straight line that is fitted to the measured shifts of 7 sites. So few sites make the known error itself unsure, and five of them are complex ions, which we calculated in salts of our own choice."]}, "run_times": {"this_property": ["r²SCAN single point with electric field gradients (10 atoms, 3,648 k-points, spin-polarised): 3.0 min on 16 vCPUs (Intel Xeon).", "r²SCAN single point with electric field gradients on a coarser k-mesh as a check (10 atoms, 1,620 k-points, spin-polarised): 2.8 min on 16 vCPUs (Intel Xeon).", "r²SCAN single point (10 atoms, 720 k-points, spin-polarised): 2.3 min on 16 vCPUs (AMD EPYC).", "Together these used 2.2 vCPU-hours."]}}